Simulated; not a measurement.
{"formula": "Mg2TaVO6", "space_group": "R3", "property": "relaxed structure and formation energy", "method": {"name": "r²SCAN+U (U = 1 eV on V)", "program": "dft", "known_error": "On oxides and halides with a U in our tests, it missed measured formation enthalpies by 0.03 eV per atom and volumes by 1% on average. Its competing phases and elements may have used one too. Put on one zero, their energies agreed within 0.13 meV per atom in nine of ten, but about one magnetic run in fifty ended in another state."}, "notes": ["A learned potential took the relaxation's first steps, and DFT finished it. No distortion of lower symmetry was looked for, except any that an order of spins or orbitals brings, so the crystal may be unstable against one.", "The values with spin–orbit coupling rest on a further run, with no atom moved and the spins started along c. All the others leave it out.", "The hull is built from a list of measured and predicted phases of these elements, in the same method. Most of those were relaxed by a learned potential and then loosely by DFT, which in a few left the potential's cell as it was.", "The energies of the metals with a U, and of O₂, F₂ and Cl₂, each have a shift that is fitted to measured formation enthalpies.", "A label such as Mg1 counts that element's sites, in the structure's order.", "The formation energy is relative to hcp Mg, bcc Ta, V's fitted energy and O₂'s fitted energy.", "Its gap is called direct or indirect in the zone of the magnetic cell, which is twice as large as the crystal's primitive cell and folds its bands.", "In our tests on oxides, the gap in r²SCAN with a U missed measured ones by 0.5 eV on average, and was about as often too wide as too narrow.", "r²SCAN+U can choose the wrong magnetic order, or give one to a crystal that really has none."], "caution": "Some of these results are doubtful; see the notes after them.", "structure": {"cell": {"a": 5.14, "c": 13.871}, "sites": [["Mg", "3a", 0, 0, 0], ["Mg", "3a", 0, 0, 0.4962], ["Ta", "3a", 0, 0, 0.207], ["V", "3a", 0, 0, 0.7078], ["O", "9b", 0.0398, 0.3482, 0.2744], ["O", "9b", 0.0426, 0.6855, 0.776]], "relaxed_in": "r²SCAN+U (U = 1 eV on V)", "before_relaxation": {"source": "a calculated one from the Alexandria database", "space_group": "R3", "cell": {"a": 5.202, "c": 14.051}, "sites": [["Mg", "3a", 0, 0, 0], ["Mg", "3a", 0, 0, 0.4957], ["Ta", "3a", 0, 0, 0.2067], ["V", "3a", 0, 0, 0.7072], ["O", "9b", 0.0394, 0.3469, 0.2746], ["O", "9b", 0.0433, 0.6849, 0.7768]]}}, "values": {"formation_energy_eV_per_atom": -2.992, "energy_above_hull_meV_per_atom": 32, "band_gap_eV": 1.59, "gap_is_direct": false, "least_direct_gap_eV": 1.68, "density_g_per_cm3": 5.91, "volume_Å3_per_atom": 10.58, "magnetic_order": "antiferromagnetic", "kind_of_order_is_decided_in_this_method": true, "net_moment_μB_per_formula_unit": 0.0, "formation_energy_with_spin_orbit_eV_per_atom": -2.991, "band_gap_with_spin_orbit_eV": 1.57, "dimensions_of_bonding": 3, "is_polar": true, "nearest_neighbours_Å": {"Ta–O": 1.94, "V–O": 1.98, "Mg–O": 2.02}, "neighbours": {"Mg1": "6 O (3 at 2.05 and 3 at 2.17 Å) [MgO₆ octahedron, angles 76 to 105°]", "Mg2": "6 O (3 at 2.02 and 3 at 2.21 Å) [MgO₆ octahedron, angles 76 to 107°]", "Ta": "6 O (3 at 1.94 and 3 at 2.05 Å) [TaO₆ octahedron, angles 81 to 99°]", "V": "6 O (3 at 1.98 and 3 at 2.10 Å) [VO₆ octahedron, angles 81 to 99°]", "O1": "1 Ta at 1.94 Å, 2 Mg at 2.05 and 2.21 Å and 1 V at 2.10 Å", "O2": "1 V at 1.98 Å, 2 Mg at 2.02 and 2.17 Å and 1 Ta at 2.05 Å"}, "shortest_distances_of_other_pairs_Å": {"Mg–Ta": 2.87, "Mg–V": 2.93, "Mg–Mg": 3.73, "Ta–V": 3.75}, "lowest_mixture_of_other_formulas": [{"formula": "Mg4Ta2O9", "space_group": "P-3c1", "share_of_atoms": 0.5, "formation_energy_eV_per_atom": -3.187, "structure_is_from": "the Materials Project"}, {"formula": "MgV2O4", "space_group": "I4_1/a", "share_of_atoms": 0.35, "formation_energy_eV_per_atom": -2.7, "structure_is_from": "the Materials Project"}, {"formula": "MgTa2O6", "space_group": "Pbcn", "share_of_atoms": 0.15, "formation_energy_eV_per_atom": -3.239, "structure_is_by_analogy": true}], "energy_above_that_mixture_meV_per_atom": 32}, "notes_on_the_results": {"notes": ["The lowest orders that were compared lie within 1 meV per magnetic atom of each other, so in this method the crystal would order only below about 10 K, if at all, unless other pairs of spins couple more strongly.", "Through its 6 O, Mg1 shares a face with 1 Ta, edges with 3 V, and corners with 6 Mg (Mg–O–Mg 126°) and 3 Ta. Through its 6 O, Mg2 shares a face with 1 V, edges with 3 Ta, and corners with 6 Mg (Mg–O–Mg 126°) and 3 V. Through its 6 O, Ta shares a face with 1 Mg, edges with 3 Mg, and corners with 3 Mg and 6 V. Through its 6 O, V shares a face with 1 Mg, edges with 3 Mg, and corners with 3 Mg and 6 Ta.", "The MgTa₂O₆ in the mixture lies 6 meV per atom below a measured form, which is in space group P4_2/mnm (COD 2002433).", "Another structure of this formula, one from the Materials Project in space group P2_1/m, lies 59 meV per atom above the crystal.", "Occupations of the d shells' natural orbitals, out of 1 for each spin, with U = 1 eV on V: V, majority 0.99 × 2, 0.24 × 2, 0.13 and minority 0.21 × 2, 0.10, 0.08 × 2.", "The electrons with a U may settle in several states, and this is the lowest that a search found in this cell."]}, "run_times": {"relaxation_and_ground_state": ["The learned potential PET-OMat, first guess at the structure, which DFT may not use (10 atoms): 14 s on 4 vCPUs (Intel Xeon).", "r²SCAN+U single point, 9 runs: from 8 s (10 atoms, 4×4×4 k-mesh, light settings) to 28 s (20 atoms, 32 k-points, spin-polarised, light settings) on 4 vCPUs (AMD EPYC), summing to 2.2 min.", "r²SCAN+U single point, 3 runs (spin-polarised): from 10 s (10 atoms, 432 k-points) to 46 s (20 atoms, 256 k-points) on 16 vCPUs (AMD EPYC), summing to 67 s.", "r²SCAN+U search for the lowest filling of the orbitals, 2 runs (spin-polarised, light settings): 15 s (20 atoms, 18 k-points) and 27 s (10 atoms, 3×3×3 k-mesh) on 4 vCPUs (AMD EPYC).", "r²SCAN+U relaxation (10 atoms, 98 k-points, spin-polarised, 7 steps): 14 s on 16 vCPUs (AMD EPYC).", "r²SCAN+U single point with band energies, 3 runs (20 atoms, spin-polarised): from 13 s (32 k-points, bands at 13 k-points) to 61 s (256 k-points, bands at 132 k-points) on 16 vCPUs (AMD EPYC), summing to 2.0 min.", "r²SCAN+U+SOC single point with band energies (20 atoms, 32 k-points, bands at 13 k-points): 82 s on 16 vCPUs (AMD EPYC).", "Together these used 89 vCPU-minutes."]}}